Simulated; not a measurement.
{"formula": "Y2CoF8", "space_group": "C2/m", "property": "relaxed structure and formation energy", "method": {"name": "r²SCAN+U (U = 2.3 eV on Co)", "program": "dft", "known_error": "On oxides and halides with a U in our tests, it missed measured formation enthalpies by 0.03 eV per atom and volumes by 1% on average. Its competing phases and elements may have used any of our builds. Put on one zero, their energies agreed within 0.13 meV per atom in nine of ten, but about one magnetic run in fifty ended in another state."}, "notes": ["A learned potential took the relaxation's first steps, and DFT finished it. No distortion of lower symmetry was looked for, except any that an order of spins or orbitals brings, so the crystal may be unstable against one.", "The hull is built from a list of measured and predicted phases of these elements, in the same method. Most of those were relaxed by a learned potential and then loosely by DFT, which in a few left the potential's cell as it was.", "The energies of the metals with a U, and of O₂, F₂ and Cl₂, each have a shift that is fitted to measured formation enthalpies.", "In our tests on fluorides of Cr and Co, the method favoured the metal's higher valence by about 0.2 eV per metal atom, which bears on the energy above the hull.", "A label such as F1 counts that element's sites, in the structure's order.", "The formation energy is relative to hcp Y (ferromagnetic in r²SCAN, unlike the real metal; the moments lower that metal by about 40 meV per Y atom), Co's fitted energy and F₂'s fitted energy.", "Our list of phases has no other structure of this formula, so none was compared.", "In our tests on five chlorides and bromides, the gap in r²SCAN with a U was up to 1.5 eV too narrow. We have tested no fluoride, whose gap may be several eV too narrow.", "r²SCAN+U can choose the wrong magnetic order, or give one to a crystal that really has none."], "caution": "Some of these results are doubtful; see the notes after them.", "values": {"formation_energy_eV_per_atom": -3.867, "energy_above_hull_meV_per_atom": 52, "band_gap_eV": 3.84, "gap_is_direct": false, "least_direct_gap_eV": 3.91, "density_g_per_cm3": 4.45, "volume_Å3_per_atom": 13.18, "magnetic_order": "ferromagnetic", "kind_of_order_is_decided_in_this_method": false, "net_moment_μB_per_formula_unit": 3.0, "dimensions_of_bonding": 3, "is_polar": false, "nearest_neighbours_Å": {"Co–F": 1.94, "Y–F": 2.11}, "neighbours": {"Y": "8 F at 2.11 to 2.54 Å", "Co": "6 F (2 at 1.94 and 4 at 2.06 Å) [CoF₆ octahedron, angles 82 to 98°]", "F1": "1 Co at 1.94 Å and 1 Y at 2.11 Å", "F2": "3 Y (1 at 2.29, 1 at 2.35 and 1 at 2.54 Å)", "F3": "1 Co at 2.06 Å and 2 Y at 2.22 and 2.34 Å"}, "shortest_distances_of_other_pairs_Å": {"Y–Co": 3.46, "Y–Y": 3.8}, "lowest_mixture_of_other_formulas": [{"formula": "YF3", "space_group": "Pnma", "share_of_atoms": 0.727, "formation_energy_eV_per_atom": -4.502, "structure_is_from": "the Materials Project"}, {"formula": "CoF2", "space_group": "P4_2/mnm", "share_of_atoms": 0.273, "formation_energy_eV_per_atom": -2.363, "structure_is_from": "the Materials Project"}], "energy_above_that_mixture_meV_per_atom": 52}, "structure": {"cell": {"a": 9.498, "b": 7.041, "c": 4.569, "beta": 108.36}, "sites": [["Y", "4i", 0.3248, 0, 0.6161], ["Co", "2a", 0, 0, 0], ["F", "4i", 0.1326, 0, 0.7529], ["F", "4i", 0.4213, 0, 0.2024], ["F", "8j", 0.1504, 0.1927, 0.2656]], "relaxed_in": "r²SCAN+U (U = 2.3 eV on Co)", "before_relaxation": {"source": "a calculated one from the Alexandria database", "space_group": "C2/m", "cell": {"a": 9.553, "b": 7.121, "c": 4.678, "beta": 108.15}, "sites": [["Y", "4i", 0.3245, 0, 0.6124], ["Co", "2a", 0, 0, 0], ["F", "4i", 0.1359, 0, 0.7635], ["F", "4i", 0.4229, 0, 0.2081], ["F", "8j", 0.1482, 0.1925, 0.2709]]}}, "notes_on_the_results": {"notes": ["Another state ties with parallel spins, which are shown by convention.", "The lowest orders that were compared lie within 1 meV per magnetic atom of each other, so in this method the crystal would order only below about 10 K, if at all, unless other pairs of spins couple more strongly.", "Through its 8 F, Y shares edges with 4 Y and 1 Co, and corners with 2 Y and 3 Co. Through its 6 F, Co shares edges with 2 Y, and corners with 6 Y.", "The magnetic order is undecided, since the lowest states are too close to rank with confidence.", "The gap depends on the order: in r²SCAN+U and on the same k-points, another state, with opposed spins and no net moment, has a gap that is 0.06 eV wider.", "Occupations of the d shells' natural orbitals, out of 1 for each spin, with U = 2.3 eV on Co: Co, majority 1.00 × 4, 0.99 and minority 1.00 × 2, 0.10, 0.07, 0.03.", "The electrons with a U may settle in several states, and this is the lowest that a search found in this cell.", "The band gap is indirect, from the zone-boundary point k = (1, 0, 0) to the zone-boundary point k = (0, 0, 0.5). Both edges of the gap belong to the minority spin. The least direct gap within one spin lies at Γ. Here k is in the reciprocal axes of the conventional cell."]}, "run_times": {"relaxation_and_ground_state": ["The learned potential PET-OMat, first guess at the structure, which DFT may not use (11 atoms): 7 s on 4 vCPUs (AMD EPYC).", "r²SCAN+U single point, 13 runs: from 8 s (11 atoms, 75 k-points, light settings) to 24 s (22 atoms, 40 k-points, spin-polarised, light settings) on 4 vCPUs (AMD EPYC), summing to 3.2 min.", "r²SCAN+U single point, 4 runs (spin-polarised): from 11 s (22 atoms, 40 k-points, light settings) to 40 s (22 atoms, 128 k-points) on 16 vCPUs (AMD EPYC), summing to 77 s.", "r²SCAN+U search for the lowest filling of the orbitals, 2 runs (11 atoms, 24 k-points, spin-polarised, light settings): 10 to 40 s each on 4 vCPUs (AMD EPYC).", "r²SCAN+U relaxation (11 atoms, 75 k-points, spin-polarised, 6 steps): 10 s on 16 vCPUs (AMD EPYC).", "r²SCAN+U single point with band energies, 2 runs (11 atoms, 256 k-points, spin-polarised): 9 s (bands at 19 k-points) and 16 s (bands at 129 k-points) on 16 vCPUs (AMD EPYC).", "Together these used 47 vCPU-minutes."]}}